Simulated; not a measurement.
{"formula": "C14H10N2O4PtS4", "space_group": "P-1", "property": "refractive index and optical absorption", "method": {"name": "r²SCAN+rVV10 by independent particles, moved to HSE06's gap, without excitons, local fields, phonons or spin–orbit coupling", "program": "dft", "known_error": "In our tests on three crystals of molecules or rare-gas atoms the refractive index was 6 to 9% too high, partly because their relaxed cells are denser than the measured ones."}, "notes": ["If p, d or f levels of Pt form a band edge, spin–orbit coupling mixes them, which can brighten a weak or forbidden transition, though not one that parity forbids, and can shrink the spread between polarisations.", "The onsets rest on HSE06's gap, which is too narrow in such crystals, and leave out excitons, which lower a real edge and so take back much of that error, or reverse it. In our two tests, that gap lay 0.3 and 0.4 eV above the measured edge of absorption.", "Coordinates of k are in the reciprocal axes of the conventional cell."], "caution": "Some of these results are doubtful; see the notes after them.", "values": {"refractive_index_at_long_wavelengths": 2.1, "electronic_permittivity": 4.52, "refractive_index_at_589_nm": 2.23, "refractive_index_at_589_nm_by_polarisation": {"at 49° from c": 1.71, "at 31° from b": 2.16, "at 57° from c": 2.81}, "birefringence_at_long_wavelengths": 0.865, "birefringence_at_589_nm": 1.093, "abbe_number": null, "onset_of_direct_absorption_at_1_per_μm_eV": 1.77, "onset_above_band_gap_eV": 0.07, "onset_of_direct_absorption_at_10_per_μm_eV": 2.68, "direct_absorption_at_589_nm_per_μm": 5.6, "efficiency_of_an_ideal_solar_cell_0.5_μm_thick_by_direct_absorption_percent": 26.1}, "structure": {"cell": {"a": 7.104, "b": 8.093, "c": 8.235, "alpha": 83.3, "beta": 68.8, "gamma": 63.22}, "sites": [["N", "2i", 0.0165, 0.6821, 0.3689], ["H", "2i", 0.1005, 0.4803, 0.7004], ["H", "2i", 0.1351, 0.2507, 0.5285], ["H", "2i", 0.1444, 0.8409, 0.4304], ["H", "2i", 0.2415, 0.3768, 0.037], ["H", "2i", 0.4942, 0.7161, 0.1769], ["Pt", "1a", 0, 0, 0], ["C", "2i", 0.0386, 0.555, 0.2638], ["C", "2i", 0.1766, 0.7376, 0.339], ["C", "2i", 0.2294, 0.4791, 0.1188], ["C", "2i", 0.371, 0.6656, 0.1957], ["C", "2i", 0.3996, 0.5362, 0.0797], ["C", "2i", 0.4306, 0.7896, 0.6525], ["C", "2i", 0.4895, 0.9253, 0.7167], ["O", "2i", 0.3267, 0.0751, 0.3659], ["O", "2i", 0.4287, 0.314, 0.475], ["S", "2i", 0.1704, 0.7919, 0.7632], ["S", "2i", 0.3008, 0.0675, 0.8993]], "relaxed_in": "r²SCAN+rVV10", "starting_structure": "a measured one from the Crystallography Open Database"}, "ground_state": {"method": "r²SCAN+rVV10", "program": "dft", "energy_above_hull_meV_per_atom": 223, "magnetic_order": "none"}, "notes_on_the_results": {"notes": ["Every transition is moved up by 0.76 eV, which makes the least direct gap 1.70 eV, as in HSE06. That is also its band gap.", "The transition across r²SCAN+rVV10's least direct gap, at the zone-boundary point k = (0.5, 0.5, 0.5), is weak: its Kane energy 2|p|²/m is 0.09 eV, as a mean over polarisations. No transition at that point up to 3.0 eV higher has a mean Kane energy of 1 eV.", "Some polarisation reaches 1 per μm at 1.70 eV, and each has done so by 1.96 eV. But they don't all reach it at once until 2.59 eV.", "Up to 9 eV, the mean ε₂, smoothed by 0.1 eV, has 5 peaks, of which the lowest in energy and the most prominent are 1.3 at 2.1 eV, 3.2 at 2.9 eV, 4.1 at 5.0 eV and 4.4 at 6.3 eV.", "Light of 589 nm lies above the direct gap, so the index there is the real part of a complex one, which we haven't tested and which can change fast with the wavelength. The mean index rises by 0.0382 from 656 to 486 nm, for an Abbe number of 32.2, which doesn't count, since the crystal absorbs at or near those wavelengths.", "The mean indices, the absorption, its onsets and the efficiency are from n and k averaged over the three principal polarisations, whose permittivities are the eigenvalues of the complex tensor. The electronic permittivity is the mean of those eigenvalues in the static limit, and so needn't be the mean index squared. At 589 nm the three polarisations have indices of 1.75, 2.15 and 2.79, and coefficients 4πk/λ of 1.8, 1.4 and 14 per μm. The principal polarisations aren't all linear here, so their indices differ from those of linear ones, which give the birefringence. The onsets that are given for single polarisations are for linear ones, which needn't be these. Where the polarisations differ much, a real film or powder can be far from their mean, depending on its grains' size and orientation.", "Sunlight (AM1.5G) offers 22.4 mA/cm² above the band gap of 1.70 eV, of which a film 500 nm thick on a mirror, with no reflection at its front, absorbs 20.3. With only the radiative loss of a perfect absorber with that gap, a film's efficiency would be 26.1%.", "Spin–orbit coupling, which is left out, narrows the least direct gap by 0.10 eV, and may move the onsets by as much.", "The remaining notes are on the crystal's structure and ground state.", "In our tests on crystals of molecules, so narrow a gap in r²SCAN+rVV10 was typically 25 to 40% narrower than HSE06's."]}, "run_times": {"this_property": ["HSE06 single point with band energies (35 atoms, 48 k-points, bands at 4 k-points): 38 s on 32 vCPUs (Intel Xeon).", "r²SCAN+rVV10 single point with independent-particle optics (35 atoms, 100 k-points, 167 bands, k·p interpolation between the k-points): 2.2 min on 16 vCPUs (Intel Xeon).", "r²SCAN+rVV10 single point with independent-particle optics (35 atoms, 100 k-points, 1 k-point for the optics, 48 empty bands): 23 s on 16 vCPUs (AMD EPYC).", "Together these used 61 vCPU-minutes."]}}